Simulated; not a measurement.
{"formula": "TiFe4Rh", "space_group": "F-43m", "property": "magnetocrystalline anisotropy and orbital moments", "method": {"name": "r²SCAN with spin–orbit coupling, by second variation with a local stand-in for r²SCAN's exchange–correlation kernel in the spins' response", "program": "dft", "known_error": "We haven't tested its orbital moments against measurements."}, "notes": ["Orbital moments are means over a site's atoms, within atomic spheres, in second variation, and positive where parallel to the atom's spin.", "The finest k-mesh has 512 points, with 55 empty bands and a smearing of 0.1 eV.", "The remaining notes are on the crystal's structure and ground state.", "r²SCAN puts the magnetic metals Cr, Fe and Co too low in energy beside many of their compounds, so one that has been made can seem unstable, most of all where that element is among its competing phases.", "r²SCAN can give a metal moments that are too large, or that the real one lacks, and can choose the wrong order."], "caution": "The crystal's structure or ground state is in some doubt; see the notes after the results.", "values": {"anisotropy_constant_MJ_per_m3": null, "spin_magnetisation_T": 1.53, "orbital_moments_μB": {"spins along a": {"Ti": -0.035, "Fe": 0.049, "Rh": 0.092}}}, "structure": {"cell": {"a": 6.777}, "sites": [["Ti", "4a", 0, 0, 0], ["Fe", "16e", 0.6248, 0.6248, 0.6248], ["Rh", "4c", 0.25, 0.25, 0.25]], "relaxed_in": "r²SCAN", "starting_structure": "a calculated one from the Alexandria database"}, "ground_state": {"method": "r²SCAN", "program": "dft", "energy_above_hull_meV_per_atom": 113, "magnetic_order": "ferrimagnetic"}, "notes_on_the_results": {"notes": ["Spin–orbit coupling is added to the collinear state by second variation. In r²SCAN the spin moments within atomic spheres are Ti −0.91, Fe 2.73, Rh 0.95 μB.", "The crystal and its order are cubic, so to second order in the coupling no direction is favoured. The fourth-order constant that is left isn't calculated. In a metal it is usually some hundredths of a MJ/m³, but can be much more where an atom has a large orbital moment.", "The remaining notes are on the crystal's structure and ground state.", "The ground state leaves out spin–orbit coupling, which is strong on Rh, and can change or remove the moments, and with them the order and any gap."]}, "run_times": {"this_property": ["r²SCAN single point with force-theorem magnetic anisotropy (6 atoms, 8×8×8 k-mesh, spin-polarised): 53 s on 4 vCPUs (Intel Xeon)."]}}